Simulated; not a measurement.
{"formula": "YIrAl2", "space_group": "Cmcm", "property": "relaxed structure and formation energy", "method": {"name": "r²SCAN", "program": "dft", "known_error": "On alloys and other crystals with few anions or none in our tests, it missed measured formation enthalpies by 0.05 eV per atom and volumes by 1.5% on average. Its competing phases and elements may have used any of our builds. Put on one zero, their energies agreed within 0.13 meV per atom in nine of ten, but about one magnetic run in fifty ended in another state."}, "notes": ["A learned potential took the relaxation's first steps, and DFT finished it. No distortion of lower symmetry was looked for, except any that an order of spins or orbitals brings, so the crystal may be unstable against one.", "The values with spin–orbit coupling rest on a further run, with no atom moved. All the others leave it out.", "The hull is built from a list of measured and predicted phases of these elements, in the same method. Most of those were relaxed by a learned potential and then loosely by DFT, which in a few left the potential's cell as it was.", "In our tests the cohesive energies of 22 transition metals missed by 0.4 eV per atom on average, and a compound carries its elements' errors in proportion.", "The states at the Fermi level are averaged over about 0.1 eV.", "The formation energy is relative to hcp Y (ferromagnetic in r²SCAN, unlike the real metal; the moments lower that metal by about 40 meV per Y atom), fcc Ir and fcc Al.", "Our list of phases has no other structure of this formula, so none was compared."], "values": {"formation_energy_eV_per_atom": -0.928, "energy_above_hull_meV_per_atom": 38, "cohesive_energy_eV_per_atom": 5.53, "band_gap_eV": 0.0, "states_at_fermi_level_per_eV_per_atom": 0.6, "unenhanced_sommerfeld_coefficient_mJ_per_K2_per_mol_of_atoms": 1.41, "density_g_per_cm3": 7.3, "volume_Å3_per_atom": 19.06, "magnetic_order": "none", "formation_energy_with_spin_orbit_eV_per_atom": -0.924, "band_gap_with_spin_orbit_eV": 0.0, "states_at_fermi_level_with_spin_orbit_per_eV_per_atom": 0.57, "dimensions_of_bonding": 3, "is_polar": false, "nearest_neighbours_Å": {"Ir–Al": 2.54, "Y–Ir": 2.87}, "neighbours": {"Y": "3 Ir (1 at 2.87 and 2 at 3.08 Å) and 10 Al (2 at 3.16, 4 at 3.17 and 4 at 3.39 Å)", "Ir": "6 Al (2 at 2.54 and 4 at 2.56 Å) and 3 Y (1 at 2.87 and 2 at 3.08 Å)", "Al": "3 Ir (1 at 2.54 and 2 at 2.56 Å), 3 Al (1 at 2.77 and 2 at 2.91 Å) and 5 Y (1 at 3.16, 2 at 3.17 and 2 at 3.39 Å) [1 more Al at 3.36 Å]"}, "shortest_distances_of_other_pairs_Å": {"Y–Y": 3.8}, "lowest_mixture_of_other_formulas": [{"formula": "Y6Ir5Al7", "space_group": "P6_3/mcm", "share_of_atoms": 0.562, "formation_energy_eV_per_atom": -0.984, "structure_is_by_analogy": true}, {"formula": "Y2Ir3Al9", "space_group": "Cmcm", "share_of_atoms": 0.438, "formation_energy_eV_per_atom": -0.941, "structure_is_from": "the Materials Project"}], "energy_above_that_mixture_meV_per_atom": 38}, "structure": {"cell": {"a": 4.161, "b": 10.281, "c": 7.129}, "sites": [["Y", "4c", 0, 0.0642, 0.25], ["Ir", "4c", 0, 0.7852, 0.25], ["Al", "8f", 0, 0.3411, 0.0559]], "relaxed_in": "r²SCAN", "before_relaxation": {"source": "a calculated one from the Open Quantum Materials Database", "space_group": "Cmcm", "cell": {"a": 4.194, "b": 10.261, "c": 7.152}, "sites": [["Y", "4c", 0, 0.0666, 0.25], ["Ir", "4c", 0, 0.7853, 0.25], ["Al", "8f", 0, 0.3455, 0.055]]}}, "notes_on_the_results": {"notes": ["The relaxed crystal is itself among the listed phases, one built by analogy with a form of YCoAl₂.", "No lower state came from starting with parallel or opposed spins."]}, "run_times": {"relaxation_and_ground_state": ["The learned potential PET-MAD, first guess at the structure, which DFT may not use (8 atoms): 13 s on 4 vCPUs (AMD EPYC).", "r²SCAN single point, 8 runs (8 atoms): from 8 s (240 k-points, light settings) to 21 s (240 k-points, spin-polarised, light settings) on 4 vCPUs (AMD EPYC), summing to 1.8 min.", "r²SCAN single point, 4 runs (16 atoms, spin-polarised, light settings): from 8 s (120 k-points) to 13 s (150 k-points) on 16 vCPUs (AMD EPYC), summing to 42 s.", "r²SCAN relaxation, 2 runs (8 atoms): 10 s (240 k-points, 7 steps) and 11 s (576 k-points, 4 steps) on 16 vCPUs (AMD EPYC).", "r²SCAN single point with band energies (8 atoms, 288 k-points, bands at 244 k-points): 7 s on 16 vCPUs (AMD EPYC).", "r²SCAN single point with density of states (8 atoms, 108 k-points, 864-point k-mesh for the density of states): 18 s on 4 vCPUs (AMD EPYC).", "r²SCAN+SOC single point with density of states (8 atoms, 108 k-points, 864-point k-mesh for the density of states): 15 s on 16 vCPUs (AMD EPYC).", "Together these used 32 vCPU-minutes."]}}